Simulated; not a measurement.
{"series": "A molecule breaks one of a surface atom's bonds (the etchant: HF; the proton's relay: none; the surface: Si₀.₅Ge₀.₅(100), with OH on each dimer's Si and H on its Ge, on alternate sides of the row; the site: 6; the atom's end groups: (OH); the atom's bonds to the solid: 3; the kind of bond: one to the solid)", "what_changes": "the bond", "about": "These values are gathered from the members' own records, and the series may have further members that aren't given here. A pair of members is compared in the methods that have both. The methods disagree on it if two put it in opposite orders, each by more than any stated margin, and it's otherwise too close to tell if one is within that margin. Signs are counted likewise. A percentage is null where the mean size is within the margin. Agreement between methods doesn't show that they're right.", "quantities": [{"quantity": "the barrier from the lowest earlier minimum on the surface to the saddle, in eV", "methods_and_checks": [{"for": ["to *GeH (a dimer bond)"], "about": "Plane-wave PAW DFT on slabs in the DFT code, with no zero-point terms. A learned potential proposed the structures, r²SCAN+rVV10 converged them, and any other method is a single point on those. Where 17 saddles from the same search were set against experiments, mostly for small molecules on silicon and metals, r²SCAN+rVV10's energy from the gas was off by 0.38 eV on average (70% of their mean size), and too low in 16. Against seven measured activation energies of eliminations from silanes, halodisilanes and germanes in the gas, r²SCAN+rVV10 with zero-point terms was off by 0.18 eV on average (8%), and missed our mark on the changes between like reactions (0.28 eV off, or about 100% of their mean size). On those molecules ωB97M-V (7%) and CCSD(T) (5%) met our marks. The highest step of one atom's removal didn't predict the measured activation energies of eight whole etches of Si and SiO₂, and missed our mark. Three of those, all by halogens or their atoms, had a stage for which no path to a stable product was found, and the other five were off by 0.8 eV on average (about 80%). RPBE has no dispersion term, so can put a state that dispersion binds, as it does a large adsorbed molecule, far too high. The methods' agreement is therefore also counted without it."}, {"for": ["to *Si (a back bond)"], "about": "Plane-wave PAW DFT on slabs in the DFT code, with no zero-point terms. A learned potential proposed the structures, r²SCAN+rVV10 converged them, and any other method is a single point on those. Where 17 saddles from the same search were set against experiments, mostly for small molecules on silicon and metals, r²SCAN+rVV10's energy from the gas was off by 0.38 eV on average (70% of their mean size), and too low in 16. Against seven measured activation energies of eliminations from silanes, halodisilanes and germanes in the gas, r²SCAN+rVV10 with zero-point terms was off by 0.18 eV on average (8%), and missed our mark on the changes between like reactions (0.28 eV off, or about 100% of their mean size). On those molecules ωB97M-V (7%) and CCSD(T) (5%) met our marks. The highest step of one atom's removal didn't predict the measured activation energies of eight whole etches of Si and SiO₂, and missed our mark. Three of those, all by halogens or their atoms, had a stage for which no path to a stable product was found, and the other five were off by 0.8 eV on average (about 80%). RPBE has no dispersion term, so can put a state that dispersion binds, as it does a large adsorbed molecule, far too high. The methods' agreement is therefore also counted without it. A value “on a cluster” is a hybrid's on the slab, corrected to the named method on a cluster that is cut from it, and so isn't independent of that hybrid's."}], "members": [{"member": "to *GeH (a dimer bond)", "note": "Its own record lists a doubt.", "r²SCAN+rVV10": 1.61, "HSE06-D3(BJ)": 1.71, "rev-vdW-DF2": 1.49, "RPBE": 1.56, "ωB97M-V": 1.72}, {"member": "to *Si (a back bond)", "note": "Its own record lists a doubt.", "r²SCAN+rVV10": 1.68, "CCSD(T) on a cluster": 2.0, "HSE06-D3(BJ)": 1.88, "rev-vdW-DF2": 1.59, "RPBE": 1.69, "ωB97M-V": 1.86}], "agreement": {"margin": 0.03, "all methods but RPBE and CCSD(T) on a cluster": {"on_each_member's_sign": {"agree": 2, "disagree": 0}, "on_each_pair's_order": {"agree": 1, "disagree": 0}}, "all methods": {"on_each_member's_sign": {"agree": 2, "disagree": 0}, "on_each_pair's_order": {"agree": 1, "disagree": 0}}, "HSE06-D3(BJ) against r²SCAN+rVV10": {"on_each_member's_sign": {"agree": 2, "disagree": 0}, "on_each_pair's_order": {"agree": 1, "disagree": 0}, "mean_difference": 0.15, "mean_absolute_difference_as_percent_of_the_mean_size": 9.1, "mean_absolute_difference_in_changes_between_members_as_percent_of_their_mean_size": 142.9}, "rev-vdW-DF2 against r²SCAN+rVV10": {"on_each_member's_sign": {"agree": 2, "disagree": 0}, "on_each_pair's_order": {"agree": 1, "disagree": 0}, "mean_difference": -0.105, "mean_absolute_difference_as_percent_of_the_mean_size": 6.4, "mean_absolute_difference_in_changes_between_members_as_percent_of_their_mean_size": 42.9}, "ωB97M-V against r²SCAN+rVV10": {"on_each_member's_sign": {"agree": 2, "disagree": 0}, "on_each_pair's_order": {"agree": 1, "disagree": 0}, "mean_difference": 0.145, "mean_absolute_difference_as_percent_of_the_mean_size": 8.8, "mean_absolute_difference_in_changes_between_members_as_percent_of_their_mean_size": 100.0}, "RPBE against r²SCAN+rVV10": {"on_each_member's_sign": {"agree": 2, "disagree": 0}, "on_each_pair's_order": {"agree": 1, "disagree": 0}, "mean_difference": -0.02, "mean_absolute_difference_as_percent_of_the_mean_size": 1.8, "mean_absolute_difference_in_changes_between_members_as_percent_of_their_mean_size": 85.7}}}, {"quantity": "the largest rise on the whole way from the reactants to the products, any desorption included, in eV", "methods_and_checks": [{"for": ["to *GeH (a dimer bond)"], "about": "Plane-wave PAW DFT on slabs in the DFT code, with no zero-point terms. A learned potential proposed the structures, r²SCAN+rVV10 converged them, and any other method is a single point on those. Where 17 saddles from the same search were set against experiments, mostly for small molecules on silicon and metals, r²SCAN+rVV10's energy from the gas was off by 0.38 eV on average (70% of their mean size), and too low in 16. Against seven measured activation energies of eliminations from silanes, halodisilanes and germanes in the gas, r²SCAN+rVV10 with zero-point terms was off by 0.18 eV on average (8%), and missed our mark on the changes between like reactions (0.28 eV off, or about 100% of their mean size). On those molecules ωB97M-V (7%) and CCSD(T) (5%) met our marks. The highest step of one atom's removal didn't predict the measured activation energies of eight whole etches of Si and SiO₂, and missed our mark. Three of those, all by halogens or their atoms, had a stage for which no path to a stable product was found, and the other five were off by 0.8 eV on average (about 80%). RPBE has no dispersion term, so can put a state that dispersion binds, as it does a large adsorbed molecule, far too high. The methods' agreement is therefore also counted without it."}, {"for": ["to *Si (a back bond)"], "about": "Plane-wave PAW DFT on slabs in the DFT code, with no zero-point terms. A learned potential proposed the structures, r²SCAN+rVV10 converged them, and any other method is a single point on those. Where 17 saddles from the same search were set against experiments, mostly for small molecules on silicon and metals, r²SCAN+rVV10's energy from the gas was off by 0.38 eV on average (70% of their mean size), and too low in 16. Against seven measured activation energies of eliminations from silanes, halodisilanes and germanes in the gas, r²SCAN+rVV10 with zero-point terms was off by 0.18 eV on average (8%), and missed our mark on the changes between like reactions (0.28 eV off, or about 100% of their mean size). On those molecules ωB97M-V (7%) and CCSD(T) (5%) met our marks. The highest step of one atom's removal didn't predict the measured activation energies of eight whole etches of Si and SiO₂, and missed our mark. Three of those, all by halogens or their atoms, had a stage for which no path to a stable product was found, and the other five were off by 0.8 eV on average (about 80%). RPBE has no dispersion term, so can put a state that dispersion binds, as it does a large adsorbed molecule, far too high. The methods' agreement is therefore also counted without it. A value “on a cluster” is a hybrid's on the slab, corrected to the named method on a cluster that is cut from it, and so isn't independent of that hybrid's."}], "members": [{"member": "to *GeH (a dimer bond)", "note": "Its own record lists a doubt.", "r²SCAN+rVV10": 1.61, "HSE06-D3(BJ)": 1.71, "rev-vdW-DF2": 1.49, "RPBE": 1.56, "ωB97M-V": 1.72}, {"member": "to *Si (a back bond)", "note": "Its own record lists a doubt.", "r²SCAN+rVV10": 1.68, "CCSD(T) on a cluster": 2.0, "HSE06-D3(BJ)": 1.88, "rev-vdW-DF2": 1.59, "RPBE": 1.69, "ωB97M-V": 1.86}], "agreement": {"margin": 0.03, "all methods but RPBE and CCSD(T) on a cluster": {"on_each_member's_sign": {"agree": 2, "disagree": 0}, "on_each_pair's_order": {"agree": 1, "disagree": 0}}, "all methods": {"on_each_member's_sign": {"agree": 2, "disagree": 0}, "on_each_pair's_order": {"agree": 1, "disagree": 0}}, "HSE06-D3(BJ) against r²SCAN+rVV10": {"on_each_member's_sign": {"agree": 2, "disagree": 0}, "on_each_pair's_order": {"agree": 1, "disagree": 0}, "mean_difference": 0.15, "mean_absolute_difference_as_percent_of_the_mean_size": 9.1, "mean_absolute_difference_in_changes_between_members_as_percent_of_their_mean_size": 142.9}, "rev-vdW-DF2 against r²SCAN+rVV10": {"on_each_member's_sign": {"agree": 2, "disagree": 0}, "on_each_pair's_order": {"agree": 1, "disagree": 0}, "mean_difference": -0.105, "mean_absolute_difference_as_percent_of_the_mean_size": 6.4, "mean_absolute_difference_in_changes_between_members_as_percent_of_their_mean_size": 42.9}, "ωB97M-V against r²SCAN+rVV10": {"on_each_member's_sign": {"agree": 2, "disagree": 0}, "on_each_pair's_order": {"agree": 1, "disagree": 0}, "mean_difference": 0.145, "mean_absolute_difference_as_percent_of_the_mean_size": 8.8, "mean_absolute_difference_in_changes_between_members_as_percent_of_their_mean_size": 100.0}, "RPBE against r²SCAN+rVV10": {"on_each_member's_sign": {"agree": 2, "disagree": 0}, "on_each_pair's_order": {"agree": 1, "disagree": 0}, "mean_difference": -0.02, "mean_absolute_difference_as_percent_of_the_mean_size": 1.8, "mean_absolute_difference_in_changes_between_members_as_percent_of_their_mean_size": 85.7}}}, {"quantity": "the saddle's energy from the gas, in eV", "methods_and_checks": [{"for": ["to *GeH (a dimer bond)"], "about": "Plane-wave PAW DFT on slabs in the DFT code, with no zero-point terms. A learned potential proposed the structures, r²SCAN+rVV10 converged them, and any other method is a single point on those. Where 17 saddles from the same search were set against experiments, mostly for small molecules on silicon and metals, r²SCAN+rVV10's energy from the gas was off by 0.38 eV on average (70% of their mean size), and too low in 16. Against seven measured activation energies of eliminations from silanes, halodisilanes and germanes in the gas, r²SCAN+rVV10 with zero-point terms was off by 0.18 eV on average (8%), and missed our mark on the changes between like reactions (0.28 eV off, or about 100% of their mean size). On those molecules ωB97M-V (7%) and CCSD(T) (5%) met our marks. The highest step of one atom's removal didn't predict the measured activation energies of eight whole etches of Si and SiO₂, and missed our mark. Three of those, all by halogens or their atoms, had a stage for which no path to a stable product was found, and the other five were off by 0.8 eV on average (about 80%). RPBE has no dispersion term, so can put a state that dispersion binds, as it does a large adsorbed molecule, far too high. The methods' agreement is therefore also counted without it."}, {"for": ["to *Si (a back bond)"], "about": "Plane-wave PAW DFT on slabs in the DFT code, with no zero-point terms. A learned potential proposed the structures, r²SCAN+rVV10 converged them, and any other method is a single point on those. Where 17 saddles from the same search were set against experiments, mostly for small molecules on silicon and metals, r²SCAN+rVV10's energy from the gas was off by 0.38 eV on average (70% of their mean size), and too low in 16. Against seven measured activation energies of eliminations from silanes, halodisilanes and germanes in the gas, r²SCAN+rVV10 with zero-point terms was off by 0.18 eV on average (8%), and missed our mark on the changes between like reactions (0.28 eV off, or about 100% of their mean size). On those molecules ωB97M-V (7%) and CCSD(T) (5%) met our marks. The highest step of one atom's removal didn't predict the measured activation energies of eight whole etches of Si and SiO₂, and missed our mark. Three of those, all by halogens or their atoms, had a stage for which no path to a stable product was found, and the other five were off by 0.8 eV on average (about 80%). RPBE has no dispersion term, so can put a state that dispersion binds, as it does a large adsorbed molecule, far too high. The methods' agreement is therefore also counted without it. A value “on a cluster” is a hybrid's on the slab, corrected to the named method on a cluster that is cut from it, and so isn't independent of that hybrid's."}], "members": [{"member": "to *GeH (a dimer bond)", "note": "Its own record lists a doubt.", "r²SCAN+rVV10": 0.92, "HSE06-D3(BJ)": 1.08, "rev-vdW-DF2": 0.85, "RPBE": 1.26, "ωB97M-V": 1.07}, {"member": "to *Si (a back bond)", "note": "Its own record lists a doubt.", "r²SCAN+rVV10": 0.98, "CCSD(T) on a cluster": 1.37, "HSE06-D3(BJ)": 1.25, "rev-vdW-DF2": 0.96, "RPBE": 1.39, "ωB97M-V": 1.21}], "agreement": {"margin": 0.03, "all methods but RPBE and CCSD(T) on a cluster": {"on_each_member's_sign": {"agree": 2, "disagree": 0}, "on_each_pair's_order": {"agree": 1, "disagree": 0}}, "all methods": {"on_each_member's_sign": {"agree": 2, "disagree": 0}, "on_each_pair's_order": {"agree": 1, "disagree": 0}}, "HSE06-D3(BJ) against r²SCAN+rVV10": {"on_each_member's_sign": {"agree": 2, "disagree": 0}, "on_each_pair's_order": {"agree": 1, "disagree": 0}, "mean_difference": 0.215, "mean_absolute_difference_as_percent_of_the_mean_size": 22.6, "mean_absolute_difference_in_changes_between_members_as_percent_of_their_mean_size": 183.3}, "rev-vdW-DF2 against r²SCAN+rVV10": {"on_each_member's_sign": {"agree": 2, "disagree": 0}, "on_each_pair's_order": {"agree": 1, "disagree": 0}, "mean_difference": -0.045, "mean_absolute_difference_as_percent_of_the_mean_size": 4.7, "mean_absolute_difference_in_changes_between_members_as_percent_of_their_mean_size": 83.3}, "ωB97M-V against r²SCAN+rVV10": {"on_each_member's_sign": {"agree": 2, "disagree": 0}, "on_each_pair's_order": {"agree": 1, "disagree": 0}, "mean_difference": 0.19, "mean_absolute_difference_as_percent_of_the_mean_size": 20.0, "mean_absolute_difference_in_changes_between_members_as_percent_of_their_mean_size": 133.3}, "RPBE against r²SCAN+rVV10": {"on_each_member's_sign": {"agree": 2, "disagree": 0}, "on_each_pair's_order": {"agree": 1, "disagree": 0}, "mean_difference": 0.375, "mean_absolute_difference_as_percent_of_the_mean_size": 39.5, "mean_absolute_difference_in_changes_between_members_as_percent_of_their_mean_size": 116.7}}}, {"quantity": "the adsorption energy, in eV", "methods_and_checks": [{"for": ["to *GeH (a dimer bond)"], "about": "Plane-wave PAW DFT on slabs in the DFT code, with no zero-point terms. A learned potential proposed the structures, r²SCAN+rVV10 converged them, and any other method is a single point on those. Where 17 saddles from the same search were set against experiments, mostly for small molecules on silicon and metals, r²SCAN+rVV10's energy from the gas was off by 0.38 eV on average (70% of their mean size), and too low in 16. Against seven measured activation energies of eliminations from silanes, halodisilanes and germanes in the gas, r²SCAN+rVV10 with zero-point terms was off by 0.18 eV on average (8%), and missed our mark on the changes between like reactions (0.28 eV off, or about 100% of their mean size). On those molecules ωB97M-V (7%) and CCSD(T) (5%) met our marks. The highest step of one atom's removal didn't predict the measured activation energies of eight whole etches of Si and SiO₂, and missed our mark. Three of those, all by halogens or their atoms, had a stage for which no path to a stable product was found, and the other five were off by 0.8 eV on average (about 80%). RPBE has no dispersion term, so can put a state that dispersion binds, as it does a large adsorbed molecule, far too high. The methods' agreement is therefore also counted without it."}, {"for": ["to *Si (a back bond)"], "about": "Plane-wave PAW DFT on slabs in the DFT code, with no zero-point terms. A learned potential proposed the structures, r²SCAN+rVV10 converged them, and any other method is a single point on those. Where 17 saddles from the same search were set against experiments, mostly for small molecules on silicon and metals, r²SCAN+rVV10's energy from the gas was off by 0.38 eV on average (70% of their mean size), and too low in 16. Against seven measured activation energies of eliminations from silanes, halodisilanes and germanes in the gas, r²SCAN+rVV10 with zero-point terms was off by 0.18 eV on average (8%), and missed our mark on the changes between like reactions (0.28 eV off, or about 100% of their mean size). On those molecules ωB97M-V (7%) and CCSD(T) (5%) met our marks. The highest step of one atom's removal didn't predict the measured activation energies of eight whole etches of Si and SiO₂, and missed our mark. Three of those, all by halogens or their atoms, had a stage for which no path to a stable product was found, and the other five were off by 0.8 eV on average (about 80%). RPBE has no dispersion term, so can put a state that dispersion binds, as it does a large adsorbed molecule, far too high. The methods' agreement is therefore also counted without it. A value “on a cluster” is a hybrid's on the slab, corrected to the named method on a cluster that is cut from it, and so isn't independent of that hybrid's."}], "members": [{"member": "to *GeH (a dimer bond)", "note": "Its own record lists a doubt.", "r²SCAN+rVV10": -0.69, "HSE06-D3(BJ)": -0.63, "rev-vdW-DF2": -0.64, "RPBE": -0.31, "ωB97M-V": -0.65}, {"member": "to *Si (a back bond)", "note": "Its own record lists a doubt.", "r²SCAN+rVV10": -0.69, "CCSD(T) on a cluster": -0.62, "HSE06-D3(BJ)": -0.63, "rev-vdW-DF2": -0.63, "RPBE": -0.3, "ωB97M-V": -0.65}], "agreement": {"margin": 0.03, "all methods but RPBE and CCSD(T) on a cluster": {"on_each_member's_sign": {"agree": 2, "disagree": 0}, "on_each_pair's_order": {"agree": 0, "disagree": 0, "too_close_to_tell": 1}}, "all methods": {"on_each_member's_sign": {"agree": 2, "disagree": 0}, "on_each_pair's_order": {"agree": 0, "disagree": 0, "too_close_to_tell": 1}}, "HSE06-D3(BJ) against r²SCAN+rVV10": {"on_each_member's_sign": {"agree": 2, "disagree": 0}, "on_each_pair's_order": {"agree": 0, "disagree": 0, "too_close_to_tell": 1}, "mean_difference": 0.06, "mean_absolute_difference_as_percent_of_the_mean_size": 8.7, "mean_absolute_difference_in_changes_between_members_as_percent_of_their_mean_size": null}, "rev-vdW-DF2 against r²SCAN+rVV10": {"on_each_member's_sign": {"agree": 2, "disagree": 0}, "on_each_pair's_order": {"agree": 0, "disagree": 0, "too_close_to_tell": 1}, "mean_difference": 0.055, "mean_absolute_difference_as_percent_of_the_mean_size": 8.0, "mean_absolute_difference_in_changes_between_members_as_percent_of_their_mean_size": null}, "ωB97M-V against r²SCAN+rVV10": {"on_each_member's_sign": {"agree": 2, "disagree": 0}, "on_each_pair's_order": {"agree": 0, "disagree": 0, "too_close_to_tell": 1}, "mean_difference": 0.04, "mean_absolute_difference_as_percent_of_the_mean_size": 5.8, "mean_absolute_difference_in_changes_between_members_as_percent_of_their_mean_size": null}, "RPBE against r²SCAN+rVV10": {"on_each_member's_sign": {"agree": 2, "disagree": 0}, "on_each_pair's_order": {"agree": 0, "disagree": 0, "too_close_to_tell": 1}, "mean_difference": 0.385, "mean_absolute_difference_as_percent_of_the_mean_size": 55.8, "mean_absolute_difference_in_changes_between_members_as_percent_of_their_mean_size": null}}}, {"quantity": "the reaction energy, in eV", "methods_and_checks": [{"for": ["to *GeH (a dimer bond)"], "about": "Plane-wave PAW DFT on slabs in the DFT code, with no zero-point terms. A learned potential proposed the structures, r²SCAN+rVV10 converged them, and any other method is a single point on those. Where 17 saddles from the same search were set against experiments, mostly for small molecules on silicon and metals, r²SCAN+rVV10's energy from the gas was off by 0.38 eV on average (70% of their mean size), and too low in 16. Against seven measured activation energies of eliminations from silanes, halodisilanes and germanes in the gas, r²SCAN+rVV10 with zero-point terms was off by 0.18 eV on average (8%), and missed our mark on the changes between like reactions (0.28 eV off, or about 100% of their mean size). On those molecules ωB97M-V (7%) and CCSD(T) (5%) met our marks. The highest step of one atom's removal didn't predict the measured activation energies of eight whole etches of Si and SiO₂, and missed our mark. Three of those, all by halogens or their atoms, had a stage for which no path to a stable product was found, and the other five were off by 0.8 eV on average (about 80%). RPBE has no dispersion term, so can put a state that dispersion binds, as it does a large adsorbed molecule, far too high. The methods' agreement is therefore also counted without it."}, {"for": ["to *Si (a back bond)"], "about": "Plane-wave PAW DFT on slabs in the DFT code, with no zero-point terms. A learned potential proposed the structures, r²SCAN+rVV10 converged them, and any other method is a single point on those. Where 17 saddles from the same search were set against experiments, mostly for small molecules on silicon and metals, r²SCAN+rVV10's energy from the gas was off by 0.38 eV on average (70% of their mean size), and too low in 16. Against seven measured activation energies of eliminations from silanes, halodisilanes and germanes in the gas, r²SCAN+rVV10 with zero-point terms was off by 0.18 eV on average (8%), and missed our mark on the changes between like reactions (0.28 eV off, or about 100% of their mean size). On those molecules ωB97M-V (7%) and CCSD(T) (5%) met our marks. The highest step of one atom's removal didn't predict the measured activation energies of eight whole etches of Si and SiO₂, and missed our mark. Three of those, all by halogens or their atoms, had a stage for which no path to a stable product was found, and the other five were off by 0.8 eV on average (about 80%). RPBE has no dispersion term, so can put a state that dispersion binds, as it does a large adsorbed molecule, far too high. The methods' agreement is therefore also counted without it. A value “on a cluster” is a hybrid's on the slab, corrected to the named method on a cluster that is cut from it, and so isn't independent of that hybrid's."}], "members": [{"member": "to *GeH (a dimer bond)", "note": "Its own record lists a doubt.", "r²SCAN+rVV10": -1.57, "HSE06-D3(BJ)": -1.37, "rev-vdW-DF2": -1.39, "RPBE": -0.9, "ωB97M-V": -1.61}, {"member": "to *Si (a back bond)", "note": "Its own record lists a doubt.", "r²SCAN+rVV10": -1.05, "CCSD(T) on a cluster": -0.97, "HSE06-D3(BJ)": -0.82, "rev-vdW-DF2": -0.91, "RPBE": -0.46, "ωB97M-V": -1.1}], "agreement": {"margin": 0.03, "all methods but RPBE and CCSD(T) on a cluster": {"on_each_member's_sign": {"agree": 2, "disagree": 0}, "on_each_pair's_order": {"agree": 1, "disagree": 0}}, "all methods": {"on_each_member's_sign": {"agree": 2, "disagree": 0}, "on_each_pair's_order": {"agree": 1, "disagree": 0}}, "HSE06-D3(BJ) against r²SCAN+rVV10": {"on_each_member's_sign": {"agree": 2, "disagree": 0}, "on_each_pair's_order": {"agree": 1, "disagree": 0}, "mean_difference": 0.215, "mean_absolute_difference_as_percent_of_the_mean_size": 16.4, "mean_absolute_difference_in_changes_between_members_as_percent_of_their_mean_size": 5.8}, "rev-vdW-DF2 against r²SCAN+rVV10": {"on_each_member's_sign": {"agree": 2, "disagree": 0}, "on_each_pair's_order": {"agree": 1, "disagree": 0}, "mean_difference": 0.16, "mean_absolute_difference_as_percent_of_the_mean_size": 12.2, "mean_absolute_difference_in_changes_between_members_as_percent_of_their_mean_size": 7.7}, "ωB97M-V against r²SCAN+rVV10": {"on_each_member's_sign": {"agree": 2, "disagree": 0}, "on_each_pair's_order": {"agree": 1, "disagree": 0}, "mean_difference": -0.045, "mean_absolute_difference_as_percent_of_the_mean_size": 3.4, "mean_absolute_difference_in_changes_between_members_as_percent_of_their_mean_size": 1.9}, "RPBE against r²SCAN+rVV10": {"on_each_member's_sign": {"agree": 2, "disagree": 0}, "on_each_pair's_order": {"agree": 1, "disagree": 0}, "mean_difference": 0.63, "mean_absolute_difference_as_percent_of_the_mean_size": 48.1, "mean_absolute_difference_in_changes_between_members_as_percent_of_their_mean_size": 15.4}}}]}